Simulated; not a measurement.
{"formula": "Ba8Au5Ge", "space_group": "I-4", "property": "plasma frequency and Fermi velocity", "method": {"name": "r²SCAN", "program": "The DFT code and BoltzTraP2 26.3.1", "known_error": "In our tests on 28 metals, its plasma frequencies missed the measured ones by 13% in the median and were mostly too high, most of all in the magnets Fe and FeSn, at 1.7 and 2.6 times the measured."}, "notes": ["BoltzTraP2 interpolated the bands from 3504 irreducible k-points. The sums over the Fermi surface are at 300 K, without spin–orbit coupling. The plasma frequency is Drude's, unscreened. All electrons are taken to have one mean free path λ, which isn't calculated. Correlations that make electrons heavier are left out."], "values": {"plasma_frequency_eV": 1.32, "rms_fermi_velocity_1e5_m_per_s": 1.82, "resistivity_times_mean_free_path_1e-16_ohm_m2": 55.9, "lowest_plasma_frequency_eV": 1.23, "highest_plasma_frequency_eV": 1.48, "resistivity_times_mean_free_path_along_best_axis_1e-16_ohm_m2": 45.8, "resistivity_times_mean_free_path_along_worst_axis_1e-16_ohm_m2": 62.9}, "structure": {"cell": {"a": 10.127, "c": 10.007}, "sites": [["Ba", "8g", 0.0622, 0.1856, 0.3111], ["Ba", "8g", 0.061, 0.3169, 0.9503], ["Au", "2a", 0, 0, 0], ["Au", "8g", 0.113, 0.2525, 0.6283], ["Ge", "2c", 0, 0.5, 0.25]], "relaxed_in": "r²SCAN", "starting_structure": "a calculated one from the Alexandria database"}, "ground_state": {"method": "r²SCAN", "program": "dft", "energy_above_hull_meV_per_atom": 39, "magnetic_order": "none"}, "notes_on_the_results": {"notes": ["The plasma frequency is 1.23 eV in the ab plane and 1.48 along c, with a root mean square of 1.32. On their own k-mesh, these sums have 0.73 states per eV and atom at the Fermi level.", "The resistivity times λ is 62.9 × 10⁻¹⁶ Ω m² in the ab plane and 45.8 along c, with a harmonic mean of 55.9."]}, "run_times": {"this_property": ["r²SCAN single point with band energies, 15 runs (14 atoms, 96 k-points): from 23 s (bands at 32 k-points) to 5.1 min (bands at 876 k-points) on 16 vCPUs, summing to 28 min.", "BoltzTraP2, band interpolation and Boltzmann transport, 5 runs (14 atoms): from 3 s (7 bands, 32 irreducible k-points) to 10 s (9 bands, 1,155 irreducible k-points) on 4 vCPUs (AMD EPYC), summing to 22 s.", "BoltzTraP2, band interpolation and Boltzmann transport (14 atoms, 9 bands, 3,504 irreducible k-points): 48 s on 32 vCPUs (AMD EPYC).", "Together these used 7.8 vCPU-hours."]}}